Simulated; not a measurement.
{"formula": "La8Si5Sb", "space_group": "I-4", "property": "optical response and colour of a metal", "method": {"name": "r²SCAN", "program": "dft", "known_error": "In our tests on 21 metals, its reflectance near 633 nm missed the measured one by 4 percentage points in the median, but by 19 to 28 in copper, TiN and AuAl₂, and in an earlier test by 38 in VN."}, "notes": ["The spectrum is that of independent particles, without local fields or spin–orbit coupling. The free electrons' damping isn't calculated, but taken as 0.1 eV. The transitions between bands are smeared by 0.1 eV, and their lifetimes, which would smooth peaks and dips, are left out.", "A reflectance is a flat surface's at normal incidence, and the colour is that of its mirror reflection in daylight. They and ε are means over polarisations. The film is free-standing and has that mean ε, and the sunlight is AM1.5G. The sphere is far smaller than the wavelength, and a value for a range is a mean over photon energy.", "r²SCAN misplaces the f levels of La, so the transitions from or to them are unreliable.", "The lowest plasmon is taken as the first energy at which ε₁ rises through zero with an ε₂ under 2, or under 5 if that zero is sharp. The strongest peak of energy loss can lie far higher. Over 8 eV ε₁ often grazes zero, so the plasmon can be many eV wide, and another zero could have counted. Its energy hasn't been tested against measurement."], "values": {"unscreened_plasma_energy_of_free_electrons_eV": 1.33, "least_unscreened_plasma_energy_over_polarisations_eV": 1.08, "polarisation_of_plasmon_and_onset": "along c", "lowest_plasmon_eV": 13.03, "interband_onset_eV": null, "reflectance_percent": {"450 nm": 44, "550 nm": 43, "633 nm": 43, "650 nm": 43}, "permittivity_at_633_nm": {"ε1": 5.6, "ε2": 14}, "interband_ε2": {"0.5 eV": 18, "0.75 eV": 24, "1 eV": 26, "1.25 eV": 22, "1.5 eV": 18, "2 eV": 14, "3 eV": 13, "5 eV": 7.9}, "colour_CIELAB": {"L*": 72, "a*": 0, "b*": -1, "C*": 1}, "sunlight_absorbed_by_an_opaque_piece_percent": 53, "daylight_through_a_10_nm_film_percent": 31, "width_of_hyperbolic_range_eV": 0.0, "absorption_of_a_small_sphere_in_water_um2_per_um3": {"400 to 700 nm": 15, "700 to 1350 nm": 5.8}, "mean_interband_ε2_from_800_to_2500_nm": 22}, "structure": {"cell": {"a": 9.427, "c": 9.383}, "sites": [["La", "8g", 0.0657, 0.3134, 0.9373], ["La", "8g", 0.0695, 0.1723, 0.3115], ["Si", "2a", 0, 0, 0], ["Si", "8g", 0.1263, 0.2492, 0.6242], ["Sb", "2c", 0, 0.5, 0.25]], "relaxed_in": "r²SCAN", "starting_structure": "a guess, made by putting other elements into another crystal's structure, and relaxing or resizing it with learned potentials"}, "ground_state": {"method": "r²SCAN", "program": "dft", "energy_above_hull_meV_per_atom": 4, "magnetic_order": "none"}, "notes_on_the_results": {"notes": ["The free electrons' plasma energy is 1.33 eV (1.1 across c and 1.7 along c). The plasmon is given for light polarised along c, where the crystal conducts best. That polarisation's ε₁ first rises through zero at 0.41 eV, but with an ε₂ of 25 that is too damped to count as a plasmon. The lowest zero that is sharp, or has little loss, is the plasmon at 13.03 eV.", "Up to 8 eV, the mean ε₂ of the transitions between bands has a local peak of 27 at 0.9 eV. For light polarised along c, the ε₂ of the transitions between bands is already over 1 at 0.3 eV, the lowest energy that is looked at, so no onset is given. A clear window, in which it stays under 1 just above the plasmon, is looked for only where the plasmon lies under 5 eV.", "The absorption of a small sphere of it in water has no strong, clear peak between 0.5 and 5 eV, but rises to 56 μm² per μm³ by 5 eV. The sphere's plasmon needs ε₁ near −3.5 and a small ε₂.", "From 5.08 eV to 5.35 eV, ε₁ is negative for one polarisation and positive for another, and that is the widest of several such stretches. But to count as hyperbolic it has to be larger in size than ε₂ in both, and no such range is 0.05 eV wide. Within that stretch it comes nearest at 5.24 eV, where ε is −0.50 + 8.0i across c and 0.24 + 7.8i along c."]}, "run_times": {"this_property": ["r²SCAN single point with independent-particle optics (14 atoms, 192 k-points, 48-point k-mesh for the optics, 272 bands, k·p interpolation between the k-points): 58 s on 16 vCPUs (AMD EPYC)."]}}